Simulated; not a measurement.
{"formula": "Cs3Ca2I2Br5", "space_group": "I4/mmm", "property": "spin–orbit splittings at the band edges", "method": {"name": "r²SCAN with spin–orbit coupling", "program": "dft", "known_error": "In our tests on 11 semiconductors with no atom heavier than tellurium, r²SCAN's split-off energies were typically 5% under the measured ones (in Carrier and Wei, arXiv:cond-mat/0403409), while its gaps are usually too narrow, and its spin splittings have had only one test against measurement (Sakano et al., arXiv:1205.3005)."}, "notes": ["The bands, and so the gap, were made self-consistent with spin–orbit coupling, with no atom moved.", "The crystal has an inversion, which with time reversal keeps every level twofold, so no band's spins are split.", "The remaining notes are on the crystal's structure and ground state.", "The gap of a halide in r²SCAN+rVV10 is typically 25 to 35% too narrow, by our tests.", "With spin–orbit coupling a gap in r²SCAN+rVV10 is usually too narrow, so it needn't be nearer the real one than the gap without."], "values": {"r²SCAN_gap_without_the_coupling_eV": 4.84, "r²SCAN_gap_with_the_coupling_eV": 4.57, "valence_top_at": "Γ", "conduction_bottom_at": "Γ", "valence_spin_splitting_meV": 0, "valence_spin_splitting_coefficient_α_eV_Å": 0, "conduction_spin_splitting_meV": 0, "conduction_spin_splitting_coefficient_α_eV_Å": 0}, "structure": {"cell": {"a": 5.656, "c": 30.134}, "sites": [["Cs", "2a", 0, 0, 0], ["Cs", "4e", 0, 0, 0.1764], ["Ca", "4e", 0, 0, 0.4053], ["I", "4e", 0, 0, 0.3027], ["Br", "2b", 0, 0, 0.5], ["Br", "8g", 0, 0.5, 0.0912]], "relaxed_in": "r²SCAN+rVV10", "starting_structure": "a calculated one from the Alexandria database"}, "ground_state": {"method": "r²SCAN+rVV10", "program": "dft", "energy_above_hull_meV_per_atom": 0, "magnetic_order": "none"}, "notes_on_the_results": {"notes": ["Without the coupling, neither edge is a threefold level that lies clear of the other bands, so no split-off energy is given."]}, "run_times": {"this_property": ["r²SCAN single point, 2 runs (12 atoms): 11 s (25 k-points) and 12 s (100 k-points) on 4 vCPUs (Intel Xeon).", "r²SCAN single point with band energies, 2 runs (12 atoms, 25 k-points): 14 s (bands at 10 k-points) and 29 s (bands at 30 k-points) on 4 vCPUs (Intel Xeon).", "r²SCAN+SOC single point with band energies (12 atoms, 25 k-points, with a search for the band edges over many further k-points): 14 s on 16 vCPUs (AMD EPYC).", "Together these used 8.1 vCPU-minutes."]}}